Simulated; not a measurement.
{"formula": "Sn0.738Ti0.262O2", "space_group": "P4_2/mnm", "property": "random alloy", "of": {"alloy": "Sn1-xTixO2", "x": 0.262}, "method": {"name": "r²SCAN on a special quasirandom cell of 126 atoms, at 0 K and without the entropy of mixing; the gap is HSE06's without spin–orbit coupling, self-consistent on one k-point, plus what a dense mesh adds in the end members, and with degenerate band edges averaged", "program": "The DFT code, and icet 4.0 for the arrangement", "known_error": "In our tests on seven alloys with a gap and no moments, whose interaction parameters were between 0 and 0.25 eV, those lay 0.03 eV from measured or fitted values on average, usually above."}, "notes": ["The distances are means over each shared site's 6 nearest atoms.", "The TiO₂ on the hull lies 14 meV per atom below its usual form, which is in space group P4_2/mnm (COD 9001681).", "Our list of phases has no other structure of this formula, so none was compared."], "caution": "Some of these results are doubtful; see the notes after them.", "values": {"band_gap_eV": null, "end_members_gaps_in_this_structure_eV": {"SnO2": 2.84, "TiO2": 3.38}, "mixing_energy_meV_per_atom": 20.2, "interaction_parameter_eV_per_shared_site": 0.313, "formation_energy_eV_per_atom": -2.227, "density_g_per_cm3": 6.27, "volume_Å3_per_atom": 11.66, "volume_above_vegards_law_percent": 0.3, "mean_nearest_neighbour_distances_Å": {"Sn–O": 2.06, "Ti–O": 1.98}}, "structure": {"cell": {"a": 4.719, "c": 3.141}, "sites": [[{"Sn": 0.738, "Ti": 0.262}, "2a", 0, 0, 0], ["O", "4f", 0.3055, 0.3055, 0]], "relaxed_in": "r²SCAN", "starting_structure": "one between the relaxed SnO2 and TiO2, both begun in the structure of SnO2, which is a measured one from the Crystallography Open Database"}, "ground_state": {"method": "r²SCAN", "program": "dft", "energy_above_hull_meV_per_atom": 24}, "notes_on_the_results": {"notes": ["Its gap in HSE06 has no value. Taken as they stand, this cell's levels give 3.76 eV, but that is 0.8 eV above the line between the end members' gaps, and so small a cell probably lacks the clusters that would narrow it.", "By a learned potential, TiO2 would distort in this structure and gain 1 meV per atom. Its energy and volume leave that out, while the alloy's cell was free to distort, so the mixing energy may be too low, and the departure from Vegard's law may be the distortion's.", "Among measured and predicted phases the hull is of SnO2 (P4_2/mnm) and TiO2 (I4_1/amd), and lies 4 meV per atom below the end members in this structure, from which the mixing energy is taken.", "The structure is the supercell's average, in SnO2's symmetry, and the atoms lie up to 0.14 Å from its sites. A learned potential took the relaxation's first steps, and DFT finished it.", "The formation energy is relative to grey Sn, ω-Ti (lower in r²SCAN than its usual form) and O₂ molecules."]}, "run_times": {"this_property": ["r²SCAN single point, 8 runs (6 atoms): from 2 s (72 k-points) to 9 s (576 k-points) on 4 vCPUs, summing to 50 s.", "r²SCAN relaxation, 4 runs (6 atoms): from 2 s (90 k-points, 2 steps) to 19 s (72 k-points, 8 steps) on 4 vCPUs, summing to 31 s.", "r²SCAN relaxation (126 atoms, 2×2×2 k-mesh, 7 steps): 14 min on 16 vCPUs (AMD EPYC).", "r²SCAN single point with band energies, 6 runs (6 atoms): from 2 s (144 k-points, bands at 13 k-points) to 5 s (21 k-points, bands at 4 k-points) on 4 vCPUs, summing to 20 s.", "r²SCAN single point with band energies (126 atoms, 1 k-point, bands at 1 k-point): 40 s on 16 vCPUs (AMD EPYC).", "r²SCAN+SOC single point with band energies, 3 runs (6 atoms): from 8 s to 18 s (both of those: 21 k-points, bands at 4 k-points) on 4 vCPUs, summing to 36 s.", "The learned potential PET-MAD, relaxations of the shaken end members, with the choice of their supercell (126 atoms): 76 s on 4 vCPUs (Intel Xeon).", "HSE06 single point with band energies, 4 runs (6 atoms, bands at 4 k-points): from 22 s (175 k-points) to 27 s (21 k-points) on 16 vCPUs, summing to 1.7 min.", "icet and the learned potential PET-MAD, search for a special quasirandom structure, and its relaxation to start DFT from (126 atoms): 50 s on 4 vCPUs (Intel Xeon).", "HSE06 single point with unfolded bands (126 atoms, 1 k-point, bands at 1 k-point): 26 min on 16 vCPUs (Intel Xeon).", "Together these used 12 vCPU-hours.", "Of these, the runs added for a random alloy's supercell used 12 vCPU-hours.", "Its runs, timed or not, include those on its pure end members."]}}